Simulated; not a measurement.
{"material": "amorphous In₄₂Zn₃₅Ga₂₃ oxide", "family": "amorphous oxide semiconductors", "design": {"base": "In", "second": "Zn", "second_percent": 35, "third": "Ga", "third_percent": 23, "fourth": null, "fourth_percent": 0}, "nominal_atomic_percent": {"Ga": 9.89, "In": 18.06, "O": 56.99, "Zn": 15.05}, "method": "One cell of this glass, which learned potentials quenched from the melt and DFT then relaxed. One cell's values scatter about the glass's. Springs kept the hot anions from pairing. So fast a quench leaves more disorder than a real glass has, and the composition may really crystallise or unmix. VASP then calculated the cells in r²SCAN+rVV10 at one k-point, without spin. A cell counts as relaxed if no force is over 0.15 eV/Å. A learned potential proposes how the ions follow a strain or a field, and directions in which it slides are pinned. That can leave one cell's modulus a fifth too high. The moduli are Voigt's averages, an upper bound. Neighbours are counted within 1.32 times the cation's usual distance to its three nearest anions, and their means are over the cations. The mean bond length averages each kind of bond's median. The formation energy is from the elements' crystals and molecules, whose runs had their own cutoff and k-meshes, with no correction. The electrons' responses are plain r²SCAN's. ε∞ is from our DFT code, by perturbation theory on a 3×3×3 mesh, with the cells as VASP had relaxed them. The ions' part of κ is VASP's, with Born charges from a finite field at one k-point. The spectrum is VASP's, of independent electrons on a 3×3×3 mesh, with the empty bands raised by HSE06's shift. Tauc's line is fitted where α is 30,000 to 200,000 per cm, and no gap is given where it ends well below the cells' lowest transitions. The index is at 633 nm, from our DFT code's ε∞, with that spectrum's dispersion.", "check_against_measurements": {"summary": "Against measurements on dense films and bulk glasses of oxides and oxynitrides, this method's mean error, and its root-mean-square error in a change, were: density 1% low and 5% (45 cases); Young's modulus 18% low and 21% (29 cases); index 1% high and 3% (34 cases); dielectric constant κ 3% low and 37% (76 cases); Tauc gap 13% low and 23% (31 cases, and 1 with no value). Over amorphous materials of all sorts, they were 1% high and 2% for 50 bond lengths, and 1% high and 13% for 53 coordination numbers. No formation energy or thermal conductivity was compared. Those cases had ε∞ from VASP's finite field at one k-point, so the index and κ with our DFT code's ε∞ haven't been compared with measurements.", "properties": {"density": {"bar": "met", "least_change_taken_as_resolved": "12%"}, "Young's modulus": {"bar": "missed, with an error in a change of 21% (23% among films), against a bar of 11% and 64% for predicting no change", "least_change_taken_as_resolved": "26%"}, "refractive index": {"bar": "missed, with an error in a change of 4.1% among films, against a bar of 3.5% and 19% for predicting no change", "least_change_taken_as_resolved": "7%"}, "dielectric constant κ": {"bar": "missed, with an error in a change of 37% (45% among films), against a bar of 15% and 90% for predicting no change", "least_change_taken_as_resolved": "57%"}, "mean bond length": {"bar": "missed, with an error in a change of 2.7% among films, against a bar of 2% and 22% for predicting no change", "least_change_taken_as_resolved": "4%"}, "mean coordination number": {"bar": "missed, with an error in a change of 13% (15% among films), against a bar of 10% and 69% for predicting no change", "least_change_taken_as_resolved": "17%"}}}, "atoms_in_the_cell": {"Ga": 10, "In": 18, "O": 57, "Zn": 15}, "density_g_per_cm3": 6.219, "youngs_modulus_gpa": 107.659, "mean_coordination": 4.977, "mean_bond_length_angstrom": 2.061, "formation_energy_ev_per_atom": -1.768, "static_dielectric_constant": 16.081, "refractive_index": 2.149, "bulk_modulus_gpa": 118.057, "shear_modulus_gpa": 39.932, "electronic_dielectric_constant": 4.316, "hse06_gap_between_levels_at_gamma_ev": 2.138, "failures": [], "structure_from_the_learned_potential": {"cubic_cell_side_angstrom": 10.77, "positions_angstrom": {"Ga": [[0.701, 7.599, 9.626], [5.507, 4.054, 5.548], [4.918, 6.706, 7.701], [8.982, 10.121, 5.999], [7.13, 6.396, 5.19], [8.431, 4.009, 4.738], [8.115, 4.299, 7.679], [3.584, 7.191, 4.741], [0.532, 8.866, 4.732], [1.31, 5.323, 1.189]], "In": [[4.248, 1.694, 1.413], [3.649, 1.514, 4.578], [9.483, 7.206, 7.347], [3.397, 4.804, 9.64], [0.165, 5.852, 4.344], [9.157, 1.735, 8.986], [7.356, 9.418, 8.748], [9.244, 3.828, 1.52], [5.891, 9.742, 4.086], [9.964, 9.951, 0.217], [3.111, 2.185, 8.14], [8.621, 6.927, 10.651], [6.366, 4.329, 10.444], [0.894, 2.087, 0.185], [0.933, 10.394, 7.893], [4.438, 9.823, 7.425], [0.041, 2.219, 6.013], [8.755, 0.809, 3.275]], "O": [[1.746, 7.229, 5.205], [8.25, 0.079, 10.055], [4.466, 8.207, 3.573], [5.607, 0.807, 0.183], [7.505, 0.114, 5.069], [10.024, 10.305, 4.446], [0.475, 6.311, 8.029], [5.451, 8.347, 8.503], [0.254, 5.992, 10.601], [1.593, 9.297, 3.211], [4.398, 0.213, 2.955], [9.645, 0.643, 7.186], [7.198, 3.327, 6.347], [9.327, 2.416, 4.63], [5.612, 2.442, 4.493], [1.779, 3.433, 9.369], [1.51, 1.428, 4.284], [5.228, 5.951, 9.602], [7.927, 2.372, 2.15], [1.952, 8.586, 8.614], [7.1, 7.938, 4.34], [2.367, 0.825, 0.923], [4.001, 8.896, 0.584], [8.122, 8.733, 6.945], [0.201, 0.563, 9.618], [1.301, 6.357, 2.655], [7.387, 3.076, 9.092], [1.631, 1.363, 6.961], [9.699, 8.3, 9.36], [0.686, 3.642, 1.729], [9.408, 4.836, 3.352], [3.294, 2.943, 2.914], [0.09, 8.992, 6.564], [10.326, 0.705, 1.686], [9.933, 3.161, 10.386], [8.713, 5.589, 5.951], [7.87, 5.246, 0.776], [9.487, 8.19, 1.442], [3.95, 5.344, 4.491], [3.263, 5.666, 7.697], [5.325, 3.706, 1.395], [7.45, 10.006, 2.543], [4.572, 3.055, 9.419], [6.258, 0.338, 7.877], [3.933, 3.103, 6.348], [9.824, 3.423, 7.645], [5.952, 5.744, 6.517], [1.068, 4.135, 5.195], [4.004, 7.894, 6.451], [6.763, 4.805, 4.174], [7.054, 8.407, 10.644], [3.207, 0.147, 8.713], [1.078, 8.848, 0.277], [4.699, 0.028, 5.645], [9.975, 7.656, 4.282], [3.092, 5.327, 0.833], [8.34, 5.872, 8.664]], "Zn": [[3.461, 9.279, 2.357], [0.063, 4.543, 8.994], [8.527, 8.337, 3.113], [6.495, 1.37, 6.11], [2.743, 4.639, 6.018], [0.635, 8.026, 1.998], [3.964, 4.74, 2.535], [2.026, 7.276, 7.157], [5.97, 1.617, 9.285], [1.159, 0.352, 2.714], [1.428, 3.177, 3.454], [2.72, 9.919, 10.394], [5.189, 7.773, 10.481], [6.406, 3.186, 2.9], [6.795, 10.26, 0.786]]}}, "structure_relaxed_by_dft": {"cubic_cell_side_angstrom": 10.753, "positions_angstrom": {"Ga": [[0.707, 7.593, 9.609], [5.476, 4.061, 5.531], [4.921, 6.693, 7.702], [8.947, 10.11, 5.978], [7.123, 6.394, 5.178], [8.41, 3.991, 4.73], [8.106, 4.303, 7.661], [3.589, 7.172, 4.731], [0.533, 8.847, 4.729], [1.304, 5.315, 1.197]], "In": [[4.239, 1.7, 1.405], [3.636, 1.516, 4.57], [9.48, 7.201, 7.316], [3.395, 4.802, 9.635], [0.147, 5.836, 4.358], [9.134, 1.739, 8.961], [7.354, 9.402, 8.732], [9.23, 3.818, 1.511], [5.875, 9.735, 4.075], [9.935, 9.94, 0.222], [3.111, 2.179, 8.133], [8.625, 6.912, 10.636], [6.361, 4.324, 10.428], [0.887, 2.081, 0.182], [0.936, 10.377, 7.891], [4.433, 9.807, 7.418], [0.042, 2.213, 6.001], [8.739, 0.81, 3.259]], "O": [[1.746, 7.203, 5.198], [8.227, 0.094, 10.036], [4.47, 8.184, 3.555], [5.559, 0.769, 0.163], [7.474, 0.128, 5.053], [9.995, 10.274, 4.421], [0.477, 6.3, 8.016], [5.456, 8.343, 8.496], [0.239, 5.992, 10.594], [1.597, 9.283, 3.215], [4.393, 0.212, 2.941], [9.616, 0.644, 7.168], [7.186, 3.321, 6.325], [9.314, 2.396, 4.613], [5.591, 2.44, 4.48], [1.783, 3.423, 9.369], [1.501, 1.418, 4.284], [5.23, 5.942, 9.585], [7.906, 2.363, 2.129], [1.973, 8.571, 8.601], [7.088, 7.949, 4.343], [2.365, 0.823, 0.921], [3.962, 8.827, 0.581], [8.101, 8.712, 6.924], [0.19, 0.564, 9.601], [1.293, 6.342, 2.675], [7.375, 3.081, 9.064], [1.626, 1.361, 6.961], [9.69, 8.307, 9.333], [0.684, 3.626, 1.721], [9.4, 4.815, 3.341], [3.28, 2.939, 2.905], [0.106, 8.977, 6.565], [10.312, 0.719, 1.675], [9.91, 3.162, 10.359], [8.716, 5.574, 5.941], [7.86, 5.237, 0.776], [9.484, 8.172, 1.445], [3.962, 5.317, 4.501], [3.254, 5.657, 7.696], [5.312, 3.697, 1.383], [7.443, 9.999, 2.534], [4.572, 3.052, 9.411], [6.249, 0.336, 7.854], [3.921, 3.097, 6.349], [9.815, 3.416, 7.621], [5.962, 5.73, 6.519], [1.055, 4.121, 5.199], [4.013, 7.88, 6.437], [6.751, 4.808, 4.155], [7.064, 8.392, 10.628], [3.207, 0.149, 8.708], [1.074, 8.856, 0.274], [4.658, 0.017, 5.634], [9.935, 7.63, 4.331], [3.089, 5.33, 0.837], [8.34, 5.878, 8.652]], "Zn": [[3.452, 9.26, 2.348], [0.068, 4.534, 8.976], [8.524, 8.338, 3.115], [6.481, 1.386, 6.107], [2.721, 4.632, 6.029], [0.656, 8.014, 1.987], [3.966, 4.736, 2.537], [2.032, 7.264, 7.145], [5.97, 1.61, 9.272], [1.173, 0.356, 2.696], [1.417, 3.176, 3.452], [2.726, 9.911, 10.381], [5.201, 7.761, 10.47], [6.395, 3.19, 2.893], [6.782, 10.244, 0.782]]}}, "run_times": ["r²SCAN response to a field in our DFT code, 4 runs (100 atoms): 27 to 28 s each on one H100."]}